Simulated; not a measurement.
{"film": "amorphous ZnSnO₃", "gas": "H₂O", "method": "Plane-wave PAW DFT in VASP 6.6.1, at Γ, in fixed periodic cells with one neutral molecule or atom of the gas. The learned potential PET-MAD-S 1.6, with D3, proposed the sites and paths, and chose the optimiser's steps. Any structure here was then relaxed on r²SCAN+rVV10's own forces, with a cutoff of 400 eV and VASP's standard PAW datasets for most non-metals. Those settings also gave the vibrations, and leave multiple bonds such as N₂'s about 1% too long. Energies are single points at those structures, with more accurate datasets and a cutoff of 600 eV, in r²SCAN+rVV10, rev-vdW-DF2, PBE0-D3(BJ) and r²SCAN. The last lacks long-range dispersion, and any of them may prefer another site or path than the first's. Spin is assumed to be absent. Energies have no zero-point or thermal term, unless they say so.", "cells": "The film is modelled by 6 periodic cells, with no surface, which were chosen from 8 for a low energy and a wide gap. First the learned potential PET-MAD-S 1.6 quenched them from the melt at a median of about 60 K/ps, with springs to keep hot anions from pairing. r²SCAN, in an earlier build of our DFT code, then aged each by keeping whichever of over 100 local disturbances lowered it, and r²SCAN+rVV10 relaxed it to zero stress. This case tried 5 of them, with their atoms relaxed again in VASP.", "check_against_measurements": "This case has no verdict of its own. r²SCAN+rVV10's medians, with zero-point energy, were compared with measurements by marks that were set beforehand. Plain, melt-quenched amorphous SiO₂ passes, against silica glass. For He, Ne, H₂, O₂, Ar and N₂ the barriers to diffusion are off by 0.11 eV (14%) on average, and the permeabilities, at 200 to 1,000 °C, by a factor of 5. With Kr too, the permeabilities' activation energies are off by 0.16 eV (19%). Ar's barriers are too high, and O₂'s and N₂'s too low. SiO₂ of ordinary density that was built by bond switching is too open: its permeabilities are about 30 times too high, and their activation energies just miss their mark of 25%. A looser set of four barriers to diffusion, whose real films may differ from these cells, is off by 44%, and misses its mark of 35%. He's in amorphous ZrSiO₄ is within 1%, and water's is too low by under 10% in SiO₂ and by about a quarter in porous SiCOH, but H₂'s in hydrogenated carbon is six times too high. Against membranes that probably have pores or defects, with no mark, the activation energies of He and H₂ in SiC:H are six to eight times too high, and in the most methylated SiCOH, He's is about 20% too high and CO₂'s a third of the measured one. So a deposited film may pass a gas far more easily than these cells do.", "known_errors": "These are of the barrier to permeation in r²SCAN+rVV10, with percentages of the values' mean size. A case's cells scatter by 0.42 eV (37%) on average, as a standard deviation, so a median of five is itself rough. In cells of 22 films, nearly all of light elements, eight k-points or single points in a second code (our DFT code) each moved it by under 0.01 eV (under 1%) on average. Relaxing at the final settings moved it by 0.02 eV (1%), mostly through one cell that fell by a fifth. In the learned potential, eight copies of the cell with one molecule lowered it by 0.04 eV (3%) on average, and by up to 0.12 eV, in the 20 that converged. A harder search from another seed gave the same value, to 0.03 eV, in 24 of 28 cells, a lower one in two, a higher one in one, and no path in one. ", "film_alone": {"atoms_in_a_cell": {"O": 63, "Sn": 21, "Zn": 21}, "density_g_per_cm3": 6.34, "median_gap_at_Γ_eV": {"r²SCAN+rVV10": 1.23, "rev-vdW-DF2": 0.78, "PBE0-D3(BJ)": 3.14, "r²SCAN": 1.27}}, "definitions": "A cell's path is the lowest that was found on which the gas can go on without end, in any one direction, through the periodic film. A window is a narrow place between two voids, and a top is a maximum of the energy along a path. The barrier to permeation is the highest top's energy minus the free gas's, and is negative where the whole path lies below that. The barrier to diffusion is that top's energy minus the cell's lowest site's, for a gas that has come to equilibrium among the sites. The gas has to stay whole, with no new covalent bond, though it may bind to a metal's ion, and H₂O, NH₃, HF and H₂ to any cation. Nothing here includes pinholes, cracks, grain boundaries, pores wider than a cell or transport after a reaction, any of which can carry far more in a real film. The potential searched the windows, dropping any hop in which the gas reacts, and it alone shows that a path joins up. DFT converged those of its tops that could be the highest, and their rivals, and then relaxed to both sides of the highest. A ring is a loop of the film's bonds at that top. The gas is followed in straight lines from the top to the minima on both sides, and may cross the smallest ring well before or after the top, which counts only if that ring is still whole. A larger ring is also named if one was found around the gas at the top. A top's lowest vibration is taken for the one along the path, and is left out. The gas's vibrations are harmonic, with the film held. One whose force constant is negative or under 0.05 eV/Å² is listed as soft, and is raised to that wherever it's used. The film's strain energy is that of its atoms as they stand, with the gas taken away, minus the relaxed film's. Two of the film's atoms count as bonded up to 0.33 Å beyond their covalent radii's sum, but not a metal to a metal, Si or Ge, nor two cations that only share an edge. A bond is listed as broken or made only if their distance also changes by more than 0.5 Å.", "cells_with_a_value": 1, "doubts": ["Some of these results are doubtful; see the notes after them."], "median_barrier_to_permeation_eV": {"r²SCAN+rVV10": 2.55, "rev-vdW-DF2": 2.81, "PBE0-D3(BJ)": 2.61, "r²SCAN": 2.82}, "methods_with_dispersion_agree_on_that": {"on_the_sign": true, "spread_eV": 0.26, "as_a_percent_of_r²SCAN+rVV10's": 10}, "median_barrier_to_diffusion_eV": {"r²SCAN+rVV10": 3.14, "rev-vdW-DF2": 3.24, "PBE0-D3(BJ)": 2.96, "r²SCAN": 3.1}, "r²SCAN+rVV10's_medians_with_the_gas's_zero-point_energy_eV": {"permeation": 2.63, "diffusion": 3.09}, "rough_permeability": {"about": "By transition-state theory at each cell's highest top alone: (kT/h) × (q_top/q_gas) × exp(−E/kT) × L²/(3V) ÷ RT. E is the barrier to permeation with no zero-point energy, L the path's repeat and V the cell's volume. q_top is the partition function of the gas's vibrations there, less the lowest, and q_gas the free ideal gas's in a unit volume, both from the bottoms of their wells. Every method takes r²SCAN+rVV10's vibrations. For a dilute gas, the flux through a film is this times the difference in pressure, divided by the thickness. It leaves out other paths and tops, tunnelling, the film's own motion and any change in the film on heating. It's therefore uncertain by a power of ten at best, and by many where the barrier is high, the film is cold or the cells differ. At 25 °C the median cell's lowest site would be half full at about 1e5 Pa, above which the gas isn't dilute and this may not hold.", "median_log10_of_mol_per_m_s_Pa": {"25 °C": {"r²SCAN+rVV10": -59.9, "rev-vdW-DF2": -64.3, "PBE0-D3(BJ)": -60.9, "r²SCAN": -64.5}, "200 °C": {"r²SCAN+rVV10": -43.9, "rev-vdW-DF2": -46.7, "PBE0-D3(BJ)": -44.5, "r²SCAN": -46.8}, "400 °C": {"r²SCAN+rVV10": -35.8, "rev-vdW-DF2": -37.7, "PBE0-D3(BJ)": -36.2, "r²SCAN": -37.8}}, "r²SCAN+rVV10's_in_each_cell": {"25 °C": [-59.9], "200 °C": [-43.9], "400 °C": [-35.8]}}, "by_cell": {"cell 2": {"search": "The potential tried 72 windows and relaxed 67 hops among 44 sites, in 40,147 force calls. The path repeats after 10.8 Å. DFT was run at 1 of its 8 tops, and at 3 of rival paths.", "highest_top": {"energy_above_the_free_gas_eV": {"r²SCAN+rVV10": 2.55, "rev-vdW-DF2": 2.81, "PBE0-D3(BJ)": 2.61, "r²SCAN": 2.82}, "r²SCAN+rVV10": {"it_is": "a converged saddle", "zero-point_energy_above_the_free_gas's_eV": 0.08, "gas's_wavenumbers_per_cm": [360, 580, 880, 1030, 1220, 1570, 1880, 3080], "gas's_bonds_Å": [0.999, 1.078], "nearest_contacts_Å": "H···O 1.27, H···O 1.67, O···Zn 1.99, H···O 2.08, O···Zn 2.19, H···Zn 2.39", "gas's_Bader_charge": -0.04, "from_its_centre_to_the_untouched_film's_nearest_atom_Å": 1.67, "film's_largest_move_Å": "Zn 1.12", "film's_strain_energy_eV": 2.78, "film's_bonds_changed": {"broken": {"Sn–O": 1, "Zn–O": 1}, "made": {"Sn–O": 3}}, "gas's_atoms_from_its_centre_Å": "O -0.01 -0.07 -0.02; H -0.65 0.79 -0.13; H 0.75 0.30 0.51", "film's_atoms_within_4_Å_of_that_centre": "Zn 0.66 -0.49 -1.85; Zn 0.85 -1.99 0.58; O -1.24 1.87 0.18; O 2.22 -0.60 -0.64; O 1.66 1.19 1.60; O -1.11 -2.17 0.88; O -1.16 -1.00 -2.34; O -1.12 0.73 2.51; Sn 0.01 2.38 1.71; Sn -2.04 -2.09 -0.93; Sn -2.72 0.81 1.25; O -3.06 -0.21 -0.50; Zn 3.06 0.84 0.26; Zn -0.27 -0.94 3.03; O 1.17 -2.19 2.55; O 1.05 0.44 -3.54; O -0.46 -3.48 -1.36; O 0.83 2.85 -2.33; O 2.43 -2.90 0.05; Zn -2.20 3.03 -1.00; O 0.67 3.87 0.53; Zn -2.22 0.32 -3.31; O 3.17 2.08 -1.26"}}, "barrier_to_diffusion_eV": {"r²SCAN+rVV10": 3.14, "rev-vdW-DF2": 3.24, "PBE0-D3(BJ)": 2.96, "r²SCAN": 3.1}, "the_step_across_that_top_in_r²SCAN+rVV10": {"gas's_move_Å": 2.7, "film's_largest_move_Å": 1.5, "smallest_ring_found_that_the_gas_passes_through": "Sn₃Zn₂O₅"}}}, "notes_on_the_results": {"doubts": ["The gas broke up or bonded to the film in 302 of the learned potential's 582 relaxations to a site, and in r²SCAN+rVV10's runs at 6 of 16 sites and tops. Those runs are left out. Many starts force it into tight places, so that share isn't a likelihood. Such a reaction could hold it more tightly, or carry it through in another form. A path also has to go round any hop in which it reacts, which can make the barrier far higher.", "There is no value in cells 1 and 5. The film's own relaxation didn't converge.", "There is no value in cell 3. r²SCAN+rVV10 was run at 3 of the proposed tops, which left no path whose highest top it had converged. The gas reacted at 1.", "There is no value in cell 4. r²SCAN+rVV10 was run at 3 of the proposed tops, which left no path whose highest top it had converged. The gas reacted at 2.", "A cell with no path may be one of the higher ones, which would leave the medians too low.", "At cell 2's lowest site, the film's relaxation with the gas taken out failed, so that energy may include a settling of the film's own.", "In cell 2, 1 of r²SCAN+rVV10's relaxations to a site didn't converge, so a lower site may have been missed."]}, "run_times": ["r²SCAN+rVV10 relaxation and vibrations of the free gas, in VASP (3 atoms): 507 s on 16 vCPUs (Intel Xeon).", "single points in r²SCAN+rVV10, then rev-vdW-DF2, then r²SCAN, then PBE0-D3(BJ), in VASP, 8 runs (3 to 108 atoms): 158 to 10,863 s each on 16 vCPUs (AMD EPYC, Intel Xeon).", "a relaxation of the film alone, in VASP, with no result, 5 runs: 3,365 to 5,629 s each on 16 vCPUs (AMD EPYC, Intel Xeon).", "r²SCAN+rVV10 relaxation of the film alone, in VASP, 4 runs (105 atoms): 911 to 4,676 s each on 16 vCPUs (AMD EPYC, Intel Xeon).", "the search for sites and paths with the learned potential PET-MAD-S 1.6, 3 runs (108 atoms): 2,893 to 4,902 s each on 16 vCPUs (AMD EPYC, Intel Xeon).", "r²SCAN+rVV10 relaxation of the gas at a site, in VASP, 6 runs (108 atoms): 441 to 5,104 s each on 16 vCPUs (AMD EPYC, Intel Xeon).", "r²SCAN+rVV10 search for the saddle at a top, in VASP, 8 runs (108 atoms): 1,391 to 11,606 s each on 16 vCPUs (AMD EPYC, Intel Xeon).", "a search for the saddle at a top, in VASP, with no result as it passed its time limit, 2 runs: 28,804 s each on 16 vCPUs (AMD EPYC, Intel Xeon).", "r²SCAN+rVV10 search for the saddle at a top, in VASP, 2 runs (108 atoms): 4,639 to 11,278 s each on 32 vCPUs (AMD EPYC).", "r²SCAN+rVV10 relaxations from both sides of the highest top, in VASP (108 atoms): 12,993 s on 16 vCPUs (AMD EPYC).", "single points in r²SCAN+rVV10, in VASP, 4 runs (105 atoms): 914 to 1,335 s each on 16 vCPUs (AMD EPYC, Intel Xeon).", "r²SCAN+rVV10 vibrations of the gas in the held film, in VASP, 4 runs (108 atoms): 3,278 to 5,640 s each on 16 vCPUs (AMD EPYC, Intel Xeon)."]}